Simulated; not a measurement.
{"formula": "GdCd4O(BO3)3", "space_group": "Cm", "property": "relaxed structure and ground state", "method": {"name": "rev-vdW-DF2", "program": "VASP 6.6.1", "in_general": "The crystal is relaxed with density functional theory in VASP, a plane-wave PAW code, using rev-vdW-DF2, a nonlocal van der Waals functional, with spin. DFT starts from a learned potential's guess (PET-MAD or PET-OMat) where that lies near the starting structure, and from the starting structure too where the guess goes far. A few collinear magnetic orders are tried wherever a moment survives, and the relaxation keeps the starting symmetry unless such an order lowers it. All this is at 0 K, for perfectly ordered crystals, without zero-point energy, spin–orbit coupling or a Hubbard U. VASP gives the energies, forces and stresses, and our own optimiser moves the atoms and the cell, with the stress corrected for the finite cutoff."}, "caution": "Some of these results are doubtful; see the notes after them.", "structure": {"cell": {"a": 7.953, "b": 15.764, "c": 3.537, "beta": 99.91}, "sites": [["Gd", "2a", 0.0033, 0, -0.0076], ["Cd", "4b", 0.1446, 0.3875, 0.3367], ["Cd", "4b", 0.2676, 0.1844, 0.6346], ["B", "2a", 0.3752, 0, 0.7081], ["B", "4b", 0.4588, 0.3035, 0.091], ["O", "2a", 0.2011, 0, 0.5805], ["O", "2a", 0.8236, 0, 0.4207], ["O", "4b", 0.0971, 0.1429, 0.07], ["O", "4b", 0.2979, 0.3245, 0.8975], ["O", "4b", 0.4613, 0.0767, 0.771], ["O", "4b", 0.4827, 0.2328, 0.3226]], "relaxed_in": "rev-vdW-DF2", "starting_structure": "a measured one from the Crystallography Open Database", "before_relaxation": {"space_group": "Cm", "cell": {"a": 7.992, "b": 15.777, "c": 3.494, "beta": 100.22}, "sites": [["Gd", "2a", 0, 0, 0], ["Cd", "4b", 0.1487, 0.3878, 0.3389], ["Cd", "4b", 0.2664, 0.1782, 0.6449], ["B", "2a", 0.3818, 0, 0.7086], ["B", "4b", 0.4558, 0.3014, 0.0906], ["O", "2a", 0.2108, 0, 0.5966], ["O", "2a", 0.8248, 0, 0.4146], ["O", "4b", 0.094, 0.1472, 0.0786], ["O", "4b", 0.2939, 0.3209, 0.8846], ["O", "4b", 0.4627, 0.0771, 0.7616], ["O", "4b", 0.4752, 0.2303, 0.2996]]}}, "values": {"volume_Å3_per_atom": 12.13, "density_g_per_cm3": 6.08, "formation_energy_eV_per_atom": -2.131, "band_gap_eV": 2.0, "least_direct_gap_eV": 2.14, "magnetic_order": "ferromagnetic", "net_spin_moment_μB_per_formula_unit": 7.0, "largest_atomic_spin_moment_μB": 6.78}, "measured": ["Measured at an unlisted temperature: a = 7.992 Å, b = 15.777 Å, c = 3.494 Å and β = 100.22° (Zou et al., Journal of Materials Chemistry, 2012; COD 7208618). The relaxed volume is 0.8% larger. In the measured cell, the relaxed fractional coordinates put every atom within 0.11 Å of its measured place."], "notes_on_the_results": {"notes": ["Relaxed GdCd₄O(BO₃)₃: space group Cm, 18 atoms in the primitive cell, 12.13 Å³ per atom, 6.08 g/cm³", "Neighbours: Gd has 6 O at 2.25 to 2.38 Å [GdO₆ octahedron, angles 76 to 104°; 2 more O at 3.20 Å]. Cd1 has 6 O at 2.26 to 2.36 Å [CdO₆ octahedron, angles 79 to 102°]. Cd2 has 7 O (5 at 2.29 to 2.39 and 2 at 2.68 to 2.83 Å) [1 more O at 2.95 Å]. B1 and B2 have 3 O at 1.38 to 1.40 Å. O1 has 1 B at 1.38 Å and 2 Gd at 2.32 and 2.38 Å. O2 has 2 Gd at 2.25 and 2.27 Å and 2 Cd at 2.26 Å. O3 has 1 B at 1.40 Å, 2 Cd at 2.31 Å and 1 Gd at 2.37 Å. O4 and O5 have 1 B at 1.38 to 1.39 Å and 3 Cd at 2.29 to 2.39 Å. O6 has 1 B at 1.38 Å and 4 Cd (2 at 2.29 to 2.32 and 2 at 2.68 to 2.83 Å). The shortest Cd–B distance is 2.76 Å, Cd–Cd 3.46 Å, Gd–Gd 3.54 Å and Gd–Cd 3.74 Å.", "Formation energy: −2.131 eV per atom, from hcp Gd (space group P6_3/mmc, antiferromagnetic in rev-vdW-DF2, unlike the real metal), hcp Cd (space group P6_3/mmc), α-rhombohedral B (space group R-3m) and O₂ molecules.", "Magnetism: undecided, since the lowest states are too close to rank with confidence. One has opposed spins and no net moment, and the results here are for another, which is ferromagnetic, with a net moment of 7.00 μB per formula unit (μ₀M = 0.373 T). The moments within atomic spheres, whose radii are about 0.4 of each atom's shortest bond and so grow with it, are Gd 6.78 μB.", "No state is clearly lower than this one, of those found from seven collinear starts. On the structure relaxed from parallel spins, rougher runs with fewer k-points give the states these energies in meV per Gd, by the share of Gd–Gd pairs that are opposed: all at 3.54 Å, all at 7.95 Å and half at 8.83 Å, −4.6; all at 3.54 Å, none at 7.95 Å and none at 8.83 Å, −4.1; half at 3.54 Å, all at 7.95 Å and half at 8.83 Å, −3.0; none at 3.54 Å, all at 7.95 Å and half at 8.83 Å, −2.0; parallel, 0. With the full k-points, and relaxed only where that promised a gain, the best other state lies 4.1 meV per Gd lower. That is within these runs' error, and here parallel spins are shown. The list leaves out further states, from −0.3 up.", "Band gap (rev-vdW-DF2): 2.00 eV, indirect, from the zone-boundary point k = (0, 1, 0) to Γ. Both edges belong to the majority spin. The least direct gap within one spin is 2.14 eV, at Γ. Here k is in the reciprocal axes of the conventional cell."]}, "run_times": {"this_calculation": ["VASP, rev-vdW-DF2 single point, 14 runs (spin-polarised): from 52 s (18 atoms, 24 k-points, light settings) to 20 min (36 atoms, 60 k-points) on 32 vCPUs (AMD EPYC), summing to 66 min.", "The learned potential PET-OMat, finite-difference Hessian to precondition DFT's relaxation (18 atoms): 12 s on 4 vCPUs (AMD EPYC).", "VASP, rev-vdW-DF2 relaxation (18 atoms, 24 k-points, spin-polarised, 4 steps): 4.2 min on 32 vCPUs (Intel Xeon).", "VASP, rev-vdW-DF2 single point with band energies (18 atoms, 120 k-points, bands at 106 k-points, spin-polarised): 8.2 min on 32 vCPUs (AMD EPYC).", "Together these used 42 vCPU-hours."]}}